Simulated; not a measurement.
{"formula": "Cs2(C6HO4Cl2)2(C6H2O4Cl2)·6H2O", "space_group": "P-1", "property": "band gap", "method": {"name": "HSE06, without phonons or spin–orbit coupling, but for the values that name the coupling", "program": "dft", "known_error": "In our tests on 150 semiconductors to which it gave 1 to 4 eV, HSE06 missed the measured gap by 0.3 eV on average, and was up to about 1 eV too narrow in ionic ones."}, "caution": "The crystal's structure or ground state is in some doubt; see the notes after the results.", "values": {"band_gap_eV": 2.04, "gap_type": "direct", "valence_top_at": "Γ", "conduction_bottom_at": "Γ", "least_direct_gap_eV": 2.04, "band_gap_with_spin_orbit_eV": 2.04}, "structure": {"cell": {"a": 9.255, "b": 9.235, "c": 9.508, "alpha": 93.36, "beta": 97.75, "gamma": 118.62}, "sites": [["Cs", "2i", 0.1714, 0.2627, 0.0512], ["H", "2i", 0.0087, 0.6635, 0.4561], ["H", "2i", 0.0449, 0.9454, 0.6909], ["H", "2i", 0.0872, 0.2168, 0.4182], ["H", "2i", 0.1582, 0.4851, 0.5151], ["H", "2i", 0.1471, 0.0396, 0.4056], ["H", "2i", 0.2337, 0.4019, 0.7056], ["H", "2i", 0.3691, 0.5559, 0.817], ["H", "2i", 0.4326, 0.3664, 0.7957], ["C", "2i", 0.3194, 0.7922, 0.1636], ["C", "2i", 0.3221, 0.9451, 0.1402], ["C", "2i", 0.3356, 0.9847, 0.4688], ["C", "2i", 0.3576, 0.8365, 0.4936], ["C", "2i", 0.3625, 0.9143, 0.8147], ["C", "2i", 0.3676, 0.0679, 0.8008], ["C", "2i", 0.4624, 0.7793, 0.1832], ["C", "2i", 0.475, 0.1387, 0.476], ["C", "2i", 0.4934, 0.1016, 0.1496], ["O", "2i", 0.0756, 0.1268, 0.3479], ["O", "2i", 0.1088, 0.3723, 0.5405], ["O", "2i", 0.1807, 0.9489, 0.4432], ["O", "2i", 0.1953, 0.9576, 0.1131], ["O", "2i", 0.2304, 0.6996, 0.485], ["O", "2i", 0.2439, 0.0895, 0.7766], ["O", "2i", 0.3134, 0.4339, 0.7967], ["O", "2i", 0.4552, 0.6363, 0.1917], ["O", "2i", 0.4926, 0.2318, 0.1247], ["Cl", "2i", 0.1266, 0.6189, 0.1532], ["Cl", "2i", 0.1701, 0.7366, 0.7952], ["Cl", "2i", 0.4564, 0.3124, 0.4527]], "relaxed_in": "r²SCAN+rVV10", "starting_structure": "a measured one from the Crystallography Open Database"}, "ground_state": {"method": "r²SCAN+rVV10", "program": "dft", "energy_above_hull_meV_per_atom": 219, "band_gap_eV": 1.42, "magnetic_order": "none"}, "notes_on_the_results": {"notes": ["Spin–orbit coupling doesn't change the gap in r²SCAN on this structure, and so is taken not to change HSE06's.", "The remaining notes are on the crystal's structure and ground state.", "Its volume ends 7% smaller than in the measured structure from which it began.", "The crystal's strongest bonds, judged by their lengths, formed layers before its relaxation, and now form a three-dimensional network."]}, "run_times": {"this_property": ["HSE06 single point with band energies (60 atoms, 18 k-points, bands at 7 k-points): 53 s on 32 vCPUs (AMD EPYC).", "r²SCAN single point, 2 runs (60 atoms): 10 s (18 k-points) and 25 s (60 k-points) on 16 vCPUs (AMD EPYC).", "r²SCAN single point with band energies, 2 runs (60 atoms, 18 k-points): 18 s (bands at 31 k-points) and 28 s (bands at 76 k-points) on 16 vCPUs (AMD EPYC).", "r²SCAN+SOC single point with band energies (60 atoms, 18 k-points, with a search for the band edges over many further k-points): 65 s on 16 vCPUs (AMD EPYC).", "Together these used 67 vCPU-minutes.", "Of these, the runs added for a study of the band edges with spin–orbit coupling (methods run: r²SCAN, r²SCAN+SOC) used 39 vCPU-minutes.", "A calculation may also rest on runs that weren't added for it."]}}